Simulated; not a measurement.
{"material": "amorphous Al₂Hf₂O₇ on Ge", "family": "amorphous insulators on silicon, germanium and other cubic channels", "design": {"channel": "Ge", "host": "Hf", "guest": "Al", "share": 0.5, "nitrogen": 0}, "what": "band alignment of amorphous Al₂Hf₂O₇ and Ge(001), as the mean of 10 stacks", "method": "A stack is periodic, with two abrupt interfaces on Ge(001), and has no native oxide, interlayer, hydrogen or fixed charge. The insulator has just enough extra anions to take the electrons of the faces' cut bonds. The insulator was melted and quenched between the faces by the learned potential PET-MAD, with every mass set to 25 u, under restraints that keep the channel whole, its back bonds free of anions, the anions apart and the film unpolarised. Then r²SCAN relaxed it for up to about eight steps at one k-point, with the channel's inner planes held, and lined up the two sides by the potentials at their atoms. The insulator's edges are medians over 6 cells of the glass alone, which PET-MAD quenched and r²SCAN relaxed. They are from PBE0 with 1/ε∞ of exact exchange, in one snapshot of PET-MAD's zero-point and 300 K vibrations. The channel's edges are HSE06's at r²SCAN's lattice, with the valence edge raised as spin–orbit coupling raises r²SCAN's. The code is our DFT code, but for the channel's lattice and spin–orbit shift and the glass's ε∞, which are VASP's. The optical permittivity is from r²SCAN in VASP.", "check_against_measurements": {"summary": "This method failed its check, against internal photoemission from one group on 12 channels and photoemission from seven groups on silicon. Between channels, a change in the insulator's conduction edge over the channel's valence edge was 0.68 eV off (root mean square), where 0.5 was allowed and predicting no change gives 0.70. A change of insulator was 0.69 eV off for electrons, against 0.64, and 0.87 for holes, against 0.92. Without silica, both were about twice as far off as predicting no change. Against internal photoemission, the conduction edges of insulators other than silica lay 0.5 eV too low on silicon, on average, and 0.5 eV too high on germanium. Barriers for holes were 0.7 eV too high on average, and Al₂O₃'s and HfO₂'s on silicon 0.9 to 2.3 eV too high. Nine of the alloy channels weren't compared, SiGe among them. The channel's gap, which the barrier for electrons subtracts, is unchecked, as are the density, the permittivity and the bonds.", "properties": {}}, "caveats": ["The potential feels no long-range field, and it sets where the ions near the interface end up, and so the interface's dipole. Melting eight pairs again in r²SCAN moved their mean barriers by up to 0.7 eV, and the standard errors leave that out.", "A stack has a gap if r²SCAN gives it over 0.3 eV at its one k-point. The others are averaged in, and the mean is unsound if they are the majority.", "By our own rule, a cell is partly crystallised if its cations' strongest Bragg peak is over half a perfect crystal's. Glassy ones have 0.15 to 0.4 of it, and some lie between.", "The hybrid's gaps of these glasses can miss those of real films by about 2 eV either way. Silica's is 9.9 eV against a measured 8.9 (Afanas'ev and Stesmans, 2000)."], "against_photoemission": "This very pair wasn't compared. In the check's Al₂O₃ on Ge, the insulator's conduction edge over the channel's valence edge is 0.58 eV above one group's measured value, and the barrier for holes is 0.48 eV above what follows from that group's gap of the insulator. In the check's HfO₂ on Ge, the insulator's conduction edge over the channel's valence edge is 0.52 eV above one group's measured value, and the barrier for holes is within 0.1 eV of what follows from that group's gap of the insulator. In the check's Hf₂La₂O₇ on Ge, the insulator's conduction edge over the channel's valence edge is 0.71 eV above one group's measured value, and the barrier for holes is 0.65 eV below what follows from that group's gap of the insulator. This design may miss by another amount.", "percent_of_stacks_with_a_gap": 90.0, "channel_gap_ev": 0.618, "values": {"electron_barrier_ev": 3.078, "hole_barrier_ev": 2.946, "insulator_gap_ev": 6.642, "density_g_cm3": 6.537, "optical_permittivity": 3.517}, "standard_errors_of_sampling": {"electron_barrier_ev": 0.134, "hole_barrier_ev": 0.138, "insulator_gap_ev": 0.091, "density_g_cm3": 0.043, "optical_permittivity": 0.029}, "standard_deviation_between_stacks_ev": 0.403, "with_the_glass_edges_from": {"r2scan": {"electron_barrier_ev": 2.426, "hole_barrier_ev": 1.697}, "hse06": {"electron_barrier_ev": 2.735, "hole_barrier_ev": 2.464}, "dielectric_dependent_pbe0_at_rest": {"electron_barrier_ev": 3.185, "hole_barrier_ev": 3.075}}, "partly_crystallised_but_counted_with_the_rest": {"stacks": "0 of 10", "cells_of_the_glass": "0 of 6"}, "definitions": "The barrier for holes is the channel's valence edge less the insulator's, and that for electrons is the insulator's conduction edge less the channel's. By our own rule, the glass's valence edge passes over one filled level for every 20 anions, which in oxides usually puts it 0.2 to 0.7 eV under the highest, and with nitrogen can put it further. Its conduction edge passes over up to as many empty levels that are spread over fewer than ten atoms.", "run_times": ["r²SCAN and HSE06 on the channel's crystal in our DFT code (8 atoms): 44 s on 16 vCPUs (Intel Xeon).", "melt, quench and vibrations of the glass with PET-MAD, 6 runs (110 atoms): 1,183 to 3,055 s each on 4 vCPUs (AMD EPYC, Intel Xeon).", "r²SCAN relaxation of the glass in our DFT code, 6 runs (110 atoms): 103 to 421 s each on 16 vCPUs (AMD EPYC, Intel Xeon).", "levels of the glass in our DFT code, once with HSE06 and twice with dielectric-dependent PBE0, 6 runs (110 atoms): 289 to 497 s each on 16 vCPUs (AMD EPYC).", "melt and quench of the insulator on the channel with PET-MAD, 10 runs (236 atoms): 533 to 1,463 s each on 16 vCPUs (AMD EPYC, Intel Xeon).", "r²SCAN relaxation of the stack in our DFT code, 10 runs (236 atoms): 237 to 532 s each on 16 vCPUs (AMD EPYC, Intel Xeon)."]}